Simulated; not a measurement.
{"formula": "La3AuSnSe7", "space_group": "P6_3", "property": "electric field gradients and quadrupole couplings", "method": {"name": "r²SCAN+rVV10", "program": "dft", "known_error": "These runs use's own PAW data, which differ from the ground state's."}, "notes": ["The gradients are for atoms at rest. Vzz is the tensor's principal value of largest size. A coupling is the size of eQVzz/h, for the isotope's tabulated quadrupole moment Q (Stone, IAEA, INDC(NDS)-0833, 2021). A site's number counts its element's sites in the structure's order.", "Spin–orbit coupling is left out, which can move the gradients at and beside Au and Sn. In our tests it moved some heavy elements' by next to nothing, and Bi's in Bi₂Se₃ by over half.", "The remaining notes are on the crystal's structure and ground state.", "The gap in r²SCAN+rVV10 is typically 20 to 30% too narrow, by our tests."], "caution": "Some of these results are doubtful; see the notes after them.", "structure": {"cell": {"a": 10.801, "c": 6.294}, "sites": [["La", "6c", 0.1347, 0.3562, 0], ["Au", "2a", 0, 0, 0.468], ["Sn", "2b", "1/3", "2/3", 0.5823], ["Se", "2b", "1/3", "2/3", 0.1869], ["Se", "6c", 0.0879, 0.5721, 0.7493], ["Se", "6c", 0.1032, 0.2688, 0.4811]], "relaxed_in": "r²SCAN+rVV10", "starting_structure": "a guess, made by putting other elements into another crystal's structure, and relaxing or resizing it with learned potentials"}, "values": {"sites": {"La": {"Vzz_1e21_V_per_m2": 6.8, "asymmetry": 0.98, "isotope": "139La", "quadrupole_coupling_size_MHz": 33.9, "highest_NQR_line_MHz": 6.5}, "Au": {"Vzz_1e21_V_per_m2": 36.1, "asymmetry": 0.0, "Vzz_axis": "along c", "isotope": "197Au", "quadrupole_coupling_size_MHz": 478, "highest_NQR_line_MHz": 239}, "Sn": {"Vzz_1e21_V_per_m2": -3.17, "asymmetry": 0.0}, "Se1": {"Vzz_1e21_V_per_m2": 29.8, "asymmetry": 0.0}, "Se2": {"Vzz_1e21_V_per_m2": 29.9, "asymmetry": 0.08}, "Se3": {"Vzz_1e21_V_per_m2": 16.6, "asymmetry": 0.37}}}, "ground_state": {"method": "r²SCAN+rVV10", "program": "dft", "energy_above_hull_meV_per_atom": 0, "magnetic_order": "none"}, "notes_on_the_results": {"notes": ["By Löwdin's projections in the DFT code, Au's d orbitals hold 9.69 electrons, and dxy + dx²−y² − (dxz + dyz)/2 − dz² is −0.11, with z along the axis of Vzz. These counts move charge from anions to cations, so they compare only between sites with like neighbours, and to about 0.03 electron. A positive imbalance makes Vzz more positive, but uneven p orbitals, which aren't counted, often outweigh it.", "The gradient at Au is less sure than the known error says. Those of linear gold(I) were 11 to 38% too small, and those of square-planar gold(III) up to 1.9 mm/s off, most of all where the measured one is near zero.", "Where the asymmetry is near 1, Vzz's sign and axis say little."]}, "run_times": {"this_property": ["r²SCAN+rVV10 single point with electric field gradients (24 atoms, 96 k-points): 3.0 min on 4 vCPUs (Intel Xeon).", "r²SCAN+rVV10 single point (24 atoms, 96 k-points): 42 s on 16 vCPUs (AMD EPYC).", "Together these used 23 vCPU-minutes."]}}